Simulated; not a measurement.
{"formula": "Ca3MgO4", "space_group": "P4/mmm", "property": "electronic permittivity and Born charges", "method": {"name": "HSE06 perturbation theory, with the ions held, on the structure from r²SCAN", "program": "dft", "known_error": "In our tests of HSE06 on 19 crystals without moments, the electronic permittivity was typically 2% from the measured one, and at worst 35% too low."}, "notes": ["The indices and the reflectance, at normal incidence, hold well below the gap and above the vibrations, and the polarisability is by Clausius and Mossotti's relation. A single permittivity is a mean over directions, and the single index and the reflectance follow from the mean electronic permittivity. The principal indices are listed lowest first, and the birefringence is their spread.", "Tensors have x along a and y in the plane of a and b, and a Born tensor is that of the atom at its site's listed position, with a row for each direction of the field. An element's sites are numbered in the structure's order.", "The remaining notes are on the crystal's structure and ground state.", "The gap in r²SCAN is typically 20 to 30% too narrow, by our tests."], "caution": "Some of these results are doubtful; see the notes after them.", "structure": {"cell": {"a": 3.323, "c": 9.293}, "sites": [["Ca", "1a", 0, 0, 0], ["Ca", "2h", 0.5, 0.5, 0.2602], ["Mg", "1b", 0, 0, 0.5], ["O", "1c", 0.5, 0.5, 0], ["O", "1d", 0.5, 0.5, 0.5], ["O", "2g", 0, 0, 0.2668]], "relaxed_in": "r²SCAN", "starting_structure": "a calculated one from the Alexandria database"}, "values": {"electronic_permittivity": 3.32, "refractive_index": 1.82, "principal_refractive_indices": [1.816, 1.826, 1.826], "birefringence": 0.01, "reflectance_below_the_gap": 0.085, "electronic_polarisability_Å3_per_formula_unit": 10.7, "electronic_permittivity_tensor": [[3.33, 0, 0], [0, 3.33, 0], [0, 0, 3.3]], "born_charges_e": [{"site": "Ca1", "mean": 2.33, "tensor": [[2.36, 0, 0], [0, 2.36, 0], [0, 0, 2.27]]}, {"site": "Ca2", "mean": 2.29, "tensor": [[2.28, 0, 0], [0, 2.28, 0], [0, 0, 2.3]]}, {"site": "Mg", "mean": 2.12, "tensor": [[2.13, 0, 0], [0, 2.13, 0], [0, 0, 2.11]]}, {"site": "O1", "mean": -2.33, "tensor": [[-2.37, 0, 0], [0, -2.37, 0], [0, 0, -2.24]]}, {"site": "O2", "mean": -2.22, "tensor": [[-2.09, 0, 0], [0, -2.09, 0], [0, 0, -2.49]]}, {"site": "O3", "mean": -2.24, "tensor": [[-2.3, 0, 0], [0, -2.3, 0], [0, 0, -2.13]]}]}, "ground_state": {"method": "r²SCAN", "program": "dft", "energy_above_hull_meV_per_atom": 90, "magnetic_order": "none"}, "notes_on_the_results": {"notes": ["The structure's stability wasn't tested in HSE06. In r²SCAN a vibration at Γ is imaginary, at 102i cm⁻¹."]}, "run_times": {"this_property": ["HSE06 single point (8 atoms, 32 k-points): 9 s on 16 vCPUs (Intel Xeon).", "HSE06 DFPT permittivity and Born charges with their ground state (8 atoms, 32 k-points, further k-points of its own for the field's response): 20 s on 16 vCPUs (Intel Xeon).", "Together these used 7.7 vCPU-minutes."]}}